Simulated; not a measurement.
{"formula": "PrScO3", "space_group": "Pnma", "property": "a U for most anions' p and metals' d shells, and the gap", "method": {"name": "ACBN0, starting from the crystal as relaxed in r²SCAN", "program": "Octopus 16.4; Quantum ESPRESSO 7.5", "run_in": "PBEsol+U by ACBN0", "as_run": ["Octopus calculated a U, less its J, for each shell below, from its own orbitals and occupations by ACBN0, self-consistently in PBEsol, without spin or spin–orbit coupling and with no atom moved."], "by_quantity": ["band gap: PBEsol with ACBN0's U's"], "in_general": "ACBN0 gives most anions' p shells and most metals' filled or filling d shells a U, from their Hartree–Fock energy, self-consistently in PBEsol without spin–orbit coupling. Its orbitals aren't orthogonalised, which can change gaps by 1 eV. A magnet starts from its ground state's order, and its orbitals' states aren't searched. On 67 crystals, four magnetic, our tests missed measured gaps by 0.5 eV on average, and by up to 2.4. Octopus calculates the U's and the bands, and Quantum ESPRESSO checks the gap with the same U's. Our own scripts read the gaps from them.", "caveats": ["Our PAW files hold the 4f electrons of Pr in the core, as those of a trivalent ion, so its 4f moments and levels are left out unless a method treats that shell by name."]}, "notes": ["Octopus calculated a U, less its J, for each shell below, from its own orbitals and occupations by ACBN0, self-consistently in PBEsol, without spin or spin–orbit coupling and with no atom moved.", "The band edges were sought on the k-mesh, and at the ground state's own edges and nearest valleys.", "The 4f electrons of Pr are held in the core, so their levels are left out of the gap.", "The pseudopotential of Pr was made with PBE."], "values": {"band_gap_by_ACBN0_in_eV": 6.09, "mean_U_of_the_most_electronegative_anion's_p_shell_by_ACBN0_in_eV": 8.2}, "structure": {"cell": {"a": 5.812, "b": 8.054, "c": 5.618}, "sites": [["Pr", "4c", 0.0536, 0.25, 0.4855], ["Sc", "4a", 0, 0, 0], ["O", "4c", 0.4638, 0.25, 0.603], ["O", "8d", 0.2023, 0.5548, 0.7017]], "relaxed_in": "r²SCAN", "starting_structure": "a measured one from the Crystallography Open Database"}, "notes_on_the_results": {"notes": ["Hubbard U: Sc 3d 0.22, O1 2p 8.09 and O2 2p 8.19 eV. No other shell gets one. A state counts towards a U by its share on that shell, so the U is smaller, often by half, where the shell's band mixes with another.", "Band gap: those U's give 6.09 eV (Quantum ESPRESSO, which checks it, gives 6.14 eV). It is direct. In plain PBEsol, on the same structure, the gap is 4.27 eV."]}, "run_times": {"this_calculation": ["Octopus, PBEsol ACBN0 self-consistent DFT+U ground state with a second run without U (20 atoms, 32 k-points, 34×34×48 real-space grid): 31 min on 16 vCPUs (AMD EPYC)."]}}